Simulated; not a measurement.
{"formula": "ZrNbGe", "space_group": "I4/mmm", "property": "relaxed structure and formation energy", "method": {"name": "r²SCAN", "program": "dft", "known_error": "On alloys and other crystals with few anions or none in our tests, it missed measured formation enthalpies by 0.05 eV per atom and volumes by 1.5% on average. Its competing phases and elements may have used one too. Put on one zero, their energies agreed within 0.13 meV per atom in nine of ten, but about one magnetic run in fifty ended in another state."}, "notes": ["A learned potential took the relaxation's first steps, and DFT finished it. No distortion of lower symmetry was looked for, except any that an order of spins or orbitals brings, so the crystal may be unstable against one.", "The hull is built from a list of measured and predicted phases of these elements, in the same method. Most of those were relaxed by a learned potential and then loosely by DFT, which in a few left the potential's cell as it was.", "In our tests the cohesive energies of 22 transition metals missed by 0.4 eV per atom on average, and a compound carries its elements' errors in proportion.", "The states at the Fermi level are averaged over about 0.1 eV.", "The formation energy is relative to ω-Zr (lower in r²SCAN than its usual form), bcc Nb and diamond Ge.", "Our list of phases has no other structure of this formula, so none was compared."], "values": {"formation_energy_eV_per_atom": -0.777, "energy_above_hull_meV_per_atom": 0, "cohesive_energy_eV_per_atom": 6.11, "band_gap_eV": 0.0, "states_at_fermi_level_per_eV_per_atom": 0.45, "unenhanced_sommerfeld_coefficient_mJ_per_K2_per_mol_of_atoms": 1.05, "density_g_per_cm3": 7.63, "volume_Å3_per_atom": 18.62, "magnetic_order": "none", "dimensions_of_bonding": 3, "is_polar": false, "nearest_neighbours_Å": {"Nb–Nb": 2.73, "Nb–Ge": 2.79, "Zr–Ge": 2.8}, "neighbours": {"Zr": "5 Ge (4 at 2.80 and 1 at 2.82 Å), 4 Nb at 3.28 Å and 4 Zr at 3.50 Å", "Nb": "4 Nb at 2.73 Å, 4 Ge at 2.79 Å and 4 Zr at 3.28 Å [distorted cuboctahedron]", "Ge": "4 Nb at 2.79 Å and 5 Zr (4 at 2.80 and 1 at 2.82 Å)"}, "shortest_distances_of_other_pairs_Å": {"Ge–Ge": 3.86}, "lowest_mixture_of_other_formulas": [{"formula": "Zr3Nb2Ge3", "space_group": "P6_3/mcm", "share_of_atoms": 0.889, "formation_energy_eV_per_atom": -0.804, "structure_is_from": "Alexandria"}, {"formula": "Nb", "share_of_atoms": 0.111}], "energy_above_that_mixture_meV_per_atom": -62}, "structure": {"cell": {"a": 3.865, "c": 14.961}, "sites": [["Zr", "4e", 0, 0, 0.177], ["Nb", "4c", 0, 0.5, 0], ["Ge", "4e", 0, 0, 0.3651]], "relaxed_in": "r²SCAN", "before_relaxation": {"source": "a calculated one from the Alexandria database", "space_group": "I4/mmm", "cell": {"a": 3.882, "c": 15.023}, "sites": [["Zr", "4e", 0, 0, 0.1773], ["Nb", "4c", 0, 0.5, 0], ["Ge", "4e", 0, 0, 0.3649]]}}, "notes_on_the_results": {"notes": ["The relaxed crystal is itself among the listed phases, one built by analogy with a form of ZrVGe.", "No lower state came from starting with parallel or opposed spins."]}, "run_times": {"relaxation_and_ground_state": ["The learned potential PET-MAD, first guess at the structure, which DFT may not use (6 atoms): 14 s on 4 vCPUs (AMD EPYC).", "r²SCAN single point, 11 runs: from 8 s (6 atoms, 72 k-points, spin-polarised) to 20 s (12 atoms, 196 k-points, spin-polarised, light settings) on 4 vCPUs (AMD EPYC), summing to 2.3 min.", "r²SCAN single point, 2 runs (12 atoms, spin-polarised, light settings): 10 s (200 k-points) and 32 s (288 k-points) on 16 vCPUs (AMD EPYC).", "r²SCAN relaxation (6 atoms, 400 k-points, 5 steps): 13 s on 4 vCPUs (AMD EPYC).", "r²SCAN single point with band energies (6 atoms, 400 k-points, bands at 172 k-points): 14 s on 4 vCPUs (AMD EPYC).", "Together these used 23 vCPU-minutes."]}}